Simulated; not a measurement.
{"formula": "VMnP", "space_group": "P-62m", "property": "electric field gradients and quadrupole couplings", "method": {"name": "r²SCAN", "program": "dft", "known_error": "In our tests on 74 crystals, none a known magnet or with a U, 83 quadrupole couplings lay typically 10% from the measured ones, but small ones can be far off, and in four salts with nearly degenerate d orbitals Fe's Mössbauer splittings were mostly 1.6 to 3 times too large."}, "notes": ["The gradients are for atoms at rest. Vzz is the tensor's principal value of largest size. A coupling is the size of eQVzz/h, for the isotope's tabulated quadrupole moment Q (Stone, IAEA, INDC(NDS)-0833, 2021). A site's number counts its element's sites in the structure's order.", "The remaining notes are on the crystal's structure and ground state.", "r²SCAN can give a metal moments that are too large, or that the real one lacks, and can choose the wrong order."], "caution": "Some of these results are doubtful; see the notes after them.", "structure": {"cell": {"a": 6.128, "c": 3.336}, "sites": [["V", "3f", 0.4081, 0, 0], ["Mn", "3g", 0.7447, 0, 0.5], ["P", "1a", 0, 0, 0], ["P", "2d", "1/3", "2/3", 0.5]], "relaxed_in": "r²SCAN", "starting_structure": "a calculated one from the Open Quantum Materials Database"}, "values": {"sites": {"V": {"Vzz_1e21_V_per_m2": -2.39, "asymmetry": 0.83, "isotope": "51V", "quadrupole_coupling_size_MHz": 3.0, "highest_NQR_line_MHz": 0.596}, "Mn": {"Vzz_1e21_V_per_m2": -0.91, "asymmetry": 0.35, "isotope": "55Mn", "quadrupole_coupling_size_MHz": 7.3, "highest_NQR_line_MHz": 2.14}, "P1": {"Vzz_1e21_V_per_m2": -1.88, "asymmetry": 0.15}, "P2": {"Vzz_1e21_V_per_m2": -0.28, "asymmetry": 0.68}}}, "ground_state": {"method": "r²SCAN", "program": "dft", "energy_above_hull_meV_per_atom": 10, "magnetic_order": "ferrimagnetic"}, "notes_on_the_results": {"notes": ["By Löwdin's projections, V's d orbitals hold 4.11 electrons, and dxy + dx²−y² − (dxz + dyz)/2 − dz² is −0.10, with z along the axis of Vzz. These counts move charge from anions to cations, so they compare only between sites with like neighbours, and to about 0.03 electron. A positive imbalance makes Vzz more positive, but uneven p orbitals, which aren't counted, often outweigh it.", "At Mn, P1 and P2, a coarser mesh of k-points may change the gradient by up to a quarter, or by 0.04 × 10²¹ V/m² where it is small.", "The gradients are those of the magnetic state, whose order, uneven filling of the orbitals or slight distortion can give a site a gradient or an asymmetry that the structure's symmetry forbids. Where it makes a site's atoms differ, the largest is given. Vzz runs from ±1.88 to 2.39 at V and from −0.91 to +0.25 at Mn. An NQR line leaves out the hyperfine field of that order, which would split it.", "Where the asymmetry is near 1, Vzz's sign and axis say little.", "The remaining notes are on the crystal's structure and ground state.", "The crystal lies 10 meV per atom above another structure of this formula, one built by analogy with a form of VFeP, in space group Pnma.", "A non-collinear magnetic order, of which none was calculated, is likely to be lower.", "In its magnetic order, a distortion shifts atoms by up to 0.04 Å, which is averaged out in the structure that is given."]}, "run_times": {"this_property": ["r²SCAN single point with electric field gradients, 2 runs (9 atoms, spin-polarised): 79 s (1,728 k-points) and 2.9 min (3,600 k-points) on 16 vCPUs (AMD EPYC).", "r²SCAN single point (9 atoms, 792 k-points, spin-polarised): 52 s on 16 vCPUs (AMD EPYC).", "Together these used 81 vCPU-minutes."]}}